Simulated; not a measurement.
{"formula": "KNaHg2Br6", "space_group": "R-3", "property": "spin–orbit splittings at the band edges", "method": {"name": "r²SCAN with spin–orbit coupling", "program": "dft", "known_error": "In our tests on 11 semiconductors with no atom heavier than tellurium, r²SCAN's split-off energies were typically 5% under the measured ones (in Carrier and Wei, arXiv:cond-mat/0403409), while its gaps are usually too narrow, and its spin splittings have had only one test against measurement (Sakano et al., arXiv:1205.3005)."}, "notes": ["The bands, and so the gap, were made self-consistent with spin–orbit coupling, with no atom moved.", "The crystal has an inversion, which with time reversal keeps every level twofold, so no band's spins are split.", "The remaining notes are on the crystal's structure and ground state.", "The gap of a halide in r²SCAN+rVV10 is typically 25 to 35% too narrow, by our tests.", "With spin–orbit coupling a gap in r²SCAN+rVV10 is usually too narrow, so it needn't be nearer the real one than the gap without."], "structure": {"cell": {"a": 7.595, "c": 20.186}, "sites": [["K", "3a", 0, 0, 0], ["Na", "3b", 0, 0, 0.5], ["Hg", "6c", 0, 0, 0.248], ["Br", "18f", 0.0097, 0.318, 0.4186]], "relaxed_in": "r²SCAN+rVV10", "starting_structure": "a calculated one from the Alexandria database"}, "values": {"r²SCAN_gap_without_the_coupling_eV": 2.81, "r²SCAN_gap_with_the_coupling_eV": 2.71, "valence_top_at": "Γ", "conduction_bottom_at": "Γ", "valence_spin_splitting_meV": 0, "valence_spin_splitting_coefficient_α_eV_Å": 0, "conduction_spin_splitting_meV": 0, "conduction_spin_splitting_coefficient_α_eV_Å": 0}, "ground_state": {"method": "r²SCAN+rVV10", "program": "dft", "energy_above_hull_meV_per_atom": 64, "magnetic_order": "none"}, "notes_on_the_results": {"notes": ["Without the coupling, neither edge is a threefold level that lies clear of the other bands, so no split-off energy is given."]}, "run_times": {"this_property": ["r²SCAN single point, 2 runs (10 atoms): 6 s (3×3×3 k-mesh) and 10 s (5×5×5 k-mesh) on 4 vCPUs (Intel Xeon).", "r²SCAN single point with band energies, 2 runs (10 atoms, 3×3×3 k-mesh): 6 s (bands at 3 k-points) and 14 s (bands at 50 k-points) on 4 vCPUs (Intel Xeon).", "r²SCAN+SOC single point with band energies (10 atoms, 3×3×3 k-mesh, with a search for the band edges over many further k-points): 7 s on 16 vCPUs (Intel Xeon).", "Together these used 4.3 vCPU-minutes."]}}